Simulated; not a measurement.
{"formula": "Yb3B5O12", "space_group": "Pmna", "property": "band gap", "method": {"name": "HSE06, without phonons or spin–orbit coupling", "program": "dft", "known_error": "We have no test on such magnets, and in our tests on 44 magnetic insulators of 3d metals HSE06 missed the measured gap by 0.7 eV on average."}, "notes": ["The least direct gap is taken within one spin.", "HSE06's band edges were sought on its k-mesh, at points where the ground state's bands lie at or near their edges, and where its own levels pointed to a narrower gap. So a place that symmetry doesn't fix is usually taken from those bands, and is only rough.", "Spin–orbit coupling, which is left out, splits a partly filled f shell, and may change this gap markedly.", "Coordinates of k are in the reciprocal axes of the conventional cell.", "The remaining notes are on the crystal's structure and ground state.", "The measured crystal that matches it was made under high pressure, and may be only metastable at normal pressure.", "r²SCAN binds trivalent Yb too weakly, by about 0.6 eV for each Yb atom beyond its usual error, and divalent YbCl₂ by 0.4, in our tests against measurement. It also puts Yb's filled 4f levels too high, which narrows the gap of a compound of divalent Yb or closes it.", "r²SCAN can choose the wrong magnetic order, or give one to a crystal that really has none."], "caution": "The crystal's structure or ground state is in some doubt; see the notes after the results.", "values": {"band_gap_eV": 4.4, "gap_type": "between opposite spins", "valence_top_at": "near k = (0, 0.33, 0)", "conduction_bottom_at": "zone-boundary point k = (0, 0.5, 0)", "least_direct_gap_eV": 4.41, "least_direct_gap_at": "zone-boundary point k = (0, 0.5, 0)", "band_gap_with_spin_orbit_eV": null}, "structure": {"cell": {"a": 12.74, "b": 4.601, "c": 12.449}, "sites": [["Yb", "4e", 0.1321, 0, 0], ["Yb", "8i", 0.1358, 0.0017, 0.308], ["B", "4f", 0.3379, 0.5, 0], ["B", "4h", 0, 0.4562, 0.3739], ["B", "4h", 0, 0.4619, 0.1504], ["B", "8i", 0.2019, 0.4696, 0.8487], ["O", "4g", 0.25, 0.6555, 0.25], ["O", "4h", 0, 0.2398, 0.0718], ["O", "4h", 0, 0.2415, 0.6392], ["O", "4h", 0, 0.3051, 0.2626], ["O", "8i", 0.0957, 0.3351, 0.4265], ["O", "8i", 0.0948, 0.3437, 0.8546], ["O", "8i", 0.2047, 0.2209, 0.1512], ["O", "8i", 0.2335, 0.3112, 0.5647]], "relaxed_in": "r²SCAN", "starting_structure": "a calculated one from the Materials Project"}, "ground_state": {"method": "r²SCAN", "program": "dft", "energy_above_hull_meV_per_atom": 0, "band_gap_eV": 0.71, "band_gap_with_spin_orbit_eV": 0.56, "magnetic_order": "ferromagnetic", "kind_of_order_is_decided_in_this_method": false}, "notes_on_the_results": {"notes": ["The valence top is in the majority spin, and the conduction bottom in the other.", "At their nearest, the two edges' k-points lie 0.23 Å⁻¹ apart.", "HSE06 with spin–orbit coupling isn't set up here for magnets. The change that the coupling makes in r²SCAN would leave a gap of 4.25 eV, but what it does to this partly filled shell there needn't hold in HSE06.", "The remaining notes are on the crystal's structure and ground state.", "The magnetic order is undecided, since the lowest states are too close to rank with confidence.", "The ground state's band edges weren't searched for again with spin–orbit coupling, so its gap with that may be too wide."]}, "run_times": {"this_property": ["HSE06 single point with band energies, with its SCF unconverged (80 atoms, 6 k-points, bands at 6 k-points, spin-polarised): 4.9 min on 32 vCPUs (AMD EPYC).", "HSE06 single point with band energies (80 atoms, 6 k-points, bands at 6 k-points, spin-polarised): 48 min on 32 vCPUs (Intel Xeon).", "Together these used 28 vCPU-hours."]}}